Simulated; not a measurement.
{"formula": "Ba4Zn2Ga", "space_group": "R-3m", "property": "plasma frequency and Fermi velocity", "method": {"name": "r²SCAN", "program": "The DFT code and BoltzTraP2 26.3.1", "known_error": "In our tests on 28 metals, its plasma frequencies missed the measured ones by 13% in the median and were mostly too high, most of all in the magnets Fe and FeSn, at 1.7 and 2.6 times the measured."}, "notes": ["BoltzTraP2 interpolated the bands from 213 irreducible k-points. The sums over the Fermi surface are at 300 K, without spin–orbit coupling. The plasma frequency is Drude's, unscreened. All electrons are taken to have one mean free path λ, which isn't calculated. Correlations that make electrons heavier are left out.", "These are the figures of the magnetic order that is given, and can change much with that order."], "caution": "The crystal's structure or ground state is in some doubt; see the notes after the results.", "values": {"plasma_frequency_eV": 2.24, "rms_fermi_velocity_1e5_m_per_s": 3.05, "resistivity_times_mean_free_path_1e-16_ohm_m2": 32.9, "lowest_plasma_frequency_eV": 2.1, "highest_plasma_frequency_eV": 2.31, "resistivity_times_mean_free_path_along_best_axis_1e-16_ohm_m2": 30.9, "resistivity_times_mean_free_path_along_worst_axis_1e-16_ohm_m2": 37.9, "spin_polarisation_of_current_percent": -11}, "structure": {"cell": {"a": 5.79, "c": 28.268}, "sites": [["Ba", "6c", 0, 0, 0.1218], ["Ba", "6c", 0, 0, 0.3728], ["Zn", "6c", 0, 0, 0.2506], ["Ga", "3a", 0, 0, 0]], "relaxed_in": "r²SCAN", "starting_structure": "a calculated one from the Alexandria database"}, "ground_state": {"method": "r²SCAN", "program": "dft", "energy_above_hull_meV_per_atom": 65, "magnetic_order": "ferromagnetic", "kind_of_order_is_decided_in_this_method": false}, "notes_on_the_results": {"notes": ["The plasma frequency is 2.31 eV in the ab plane and 2.10 along c, with a root mean square of 2.24.", "The resistivity times λ is 30.9 × 10⁻¹⁶ Ω m² in the ab plane and 37.9 along c, with a harmonic mean of 32.9.", "The mean plasma frequency is 1.50 eV for the majority spin and 1.67 eV for the minority spin, which add in squares. In these sums the two spins have 0.54 and 0.27 states per eV and atom, with root-mean-square velocities of 2.50 and 3.91 × 10⁵ m/s. With one relaxation time, the current's spin polarisation is 11%, in favour of the minority spin.", "The remaining notes are on the crystal's structure and ground state.", "The magnetic order is undecided, since the lowest states are too close to rank with confidence. DFT often gives a metal weak moments that the real one lacks, so this one's may not be real."]}, "run_times": {"this_property": ["r²SCAN single point with band energies, 5 runs (7 atoms, 392 k-points, spin-polarised): from 31 s (bands at 35 k-points) to 53 s (bands at 320 k-points) on 16 vCPUs (AMD EPYC), summing to 3.0 min.", "BoltzTraP2, band interpolation and Boltzmann transport, 3 runs (7 atoms, 11 bands): from 4 s (35 irreducible k-points) to 5 s (98 irreducible k-points) on 4 vCPUs (AMD EPYC), summing to 13 s.", "Together these used 49 vCPU-minutes."]}}